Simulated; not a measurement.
{"formula": "Y3Os", "space_group": "Pnma", "property": "optical response and colour of a metal", "method": {"name": "r²SCAN", "program": "dft", "known_error": "In our tests on 21 metals, its reflectance near 633 nm missed the measured one by 4 percentage points in the median, but by 19 to 28 in copper, TiN and AuAl₂, and in an earlier test by 38 in VN."}, "notes": ["The spectrum is that of independent particles, without local fields or spin–orbit coupling. The free electrons' damping isn't calculated, but taken as 0.1 eV. The transitions between bands are smeared by 0.1 eV, and their lifetimes, which would smooth peaks and dips, are left out.", "A reflectance is a flat surface's at normal incidence, and the colour is that of its mirror reflection in daylight. They and ε are means over polarisations. The film is free-standing and has that mean ε, and the sunlight is AM1.5G. The sphere is far smaller than the wavelength, and a value for a range is a mean over photon energy.", "The lowest plasmon is taken as the first energy at which ε₁ rises through zero with an ε₂ under 2, or under 5 if that zero is sharp. The strongest peak of energy loss can lie far higher. Over 8 eV ε₁ often grazes zero, so the plasmon can be many eV wide, and another zero could have counted. Its energy hasn't been tested against measurement."], "values": {"unscreened_plasma_energy_of_free_electrons_eV": 1.99, "polarisation_of_plasmon_and_onset": "none, as they are those of the mean ε", "lowest_plasmon_eV": 12.72, "interband_onset_eV": null, "reflectance_percent": {"450 nm": 53, "550 nm": 52, "633 nm": 52, "650 nm": 52}, "permittivity_at_633_nm": {"ε1": 2.9, "ε2": 20}, "interband_ε2": {"0.5 eV": 67, "0.75 eV": 47, "1 eV": 33, "1.25 eV": 22, "1.5 eV": 19, "2 eV": 20, "3 eV": 14, "5 eV": 5.9}, "colour_CIELAB": {"L*": 77, "a*": 1, "b*": -1, "C*": 1}, "sunlight_absorbed_by_an_opaque_piece_percent": 45, "daylight_through_a_10_nm_film_percent": 23, "width_of_hyperbolic_range_eV": 0.0, "absorption_of_a_small_sphere_in_water_um2_per_um3": {"400 to 700 nm": 14, "700 to 1350 nm": 5.9}, "mean_interband_ε2_from_800_to_2500_nm": 35}, "structure": {"cell": {"a": 7.397, "b": 9.098, "c": 6.388}, "sites": [["Y", "4c", 0.044, 0.25, 0.13], ["Y", "8d", 0.1727, 0.0642, 0.6696], ["Os", "4c", 0.3838, 0.25, 0.9651]], "relaxed_in": "r²SCAN", "starting_structure": "a calculated one from the Materials Project"}, "ground_state": {"method": "r²SCAN", "program": "dft", "energy_above_hull_meV_per_atom": 0, "magnetic_order": "none"}, "notes_on_the_results": {"notes": ["The mean ε₁ first rises through zero at 0.25 eV, but with an ε₂ of 133 that is too damped to count as a plasmon. The lowest zero that is sharp, or has little loss, is the plasmon at 12.72 eV.", "The mean ε₂ of the transitions between bands is already over 1 at 0.3 eV, the lowest energy that is looked at, so no onset is given. A clear window, in which it stays under 1 just above the plasmon, is looked for only where the plasmon lies under 5 eV.", "At 633 nm, depending on the polarisation, it reflects 52% along a, 50% along b and 53% along c, a contrast of 3 points.", "The absorption of a small sphere of it in water has no strong, clear peak between 0.5 and 5 eV, but rises to 87 μm² per μm³ by 5 eV. The sphere's plasmon needs ε₁ near −3.5 and a small ε₂.", "From 0.3 eV, the lowest energy that is looked at, to 0.86 eV, ε₁ is negative for one polarisation and positive for another, and that is the widest of several such stretches. But to count as hyperbolic it has to be larger in size than ε₂ in both, and no such range is 0.05 eV wide. Within that stretch it comes nearest at 0.38 eV, where ε is 3.8 + 93i along a, 11 + 87i along b and −12 + 99i along c."]}, "run_times": {"this_property": ["r²SCAN single point with independent-particle optics (16 atoms, 144 k-points, 198 empty bands): 21 min on 16 vCPUs (AMD EPYC)."]}}